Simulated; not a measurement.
{"formula": "Ag8GeTe6", "space_group": "Pmn2_1", "property": "band gap", "method": {"name": "HSE06, without phonons or spin–orbit coupling, but for the values that name the coupling", "program": "dft", "known_error": "In our tests on 80 compounds of Cu or Ag, HSE06 missed the measured gap by 0.35 eV on average, and was usually too narrow."}, "notes": ["The change that spin–orbit coupling makes to the gap is from HSE06 made self-consistent with it."], "caution": "The crystal's structure or ground state is in some doubt; see the notes after the results.", "structure": {"cell": {"a": 8.209, "b": 8.132, "c": 11.65}, "sites": [["Ag", "2a", 0, 0.0885, 0], ["Ag", "2a", 0, 0.2223, 0.4174], ["Ag", "4b", 0.1862, 0.0159, 0.2114], ["Ag", "4b", 0.1793, 0.6533, 0.1276], ["Ag", "4b", 0.2139, 0.6018, 0.8013], ["Ge", "2a", 0, 0.7461, 0.4745], ["Te", "2a", 0, 0.0028, 0.5997], ["Te", "2a", 0, 0.3051, 0.1864], ["Te", "2a", 0, 0.4847, 0.5959], ["Te", "2a", 0, 0.7637, 0.9449], ["Te", "4b", 0.2394, 0.251, 0.854]], "relaxed_in": "r²SCAN+rVV10", "starting_structure": "a calculated one from the Alexandria database"}, "values": {"band_gap_eV": 0.71, "gap_type": "direct", "valence_top_at": "Γ", "conduction_bottom_at": "Γ", "least_direct_gap_eV": 0.71, "band_gap_with_spin_orbit_eV": 0.58, "least_direct_gap_with_spin_orbit_eV": 0.58}, "measured": ["Measured on Ag8GeTe6 (F-43m): optical gap 0.47 eV (295 K, absorption edge).", "Measured on Ag8GeTe6 (F-43m): optical gap 0.43 eV (293 K, absorption edge)."], "ground_state": {"method": "r²SCAN+rVV10", "program": "dft", "energy_above_hull_meV_per_atom": 7, "band_gap_eV": 0.36, "band_gap_with_spin_orbit_eV": 0.28, "magnetic_order": "none"}, "notes_on_the_results": {"notes": ["The coupling changes the ground state's gap by at most a third, and on average narrows its direct gaps by under a third of the least one, so the bands are taken not to be inverted by it.", "The remaining notes are on the crystal's structure and ground state.", "The crystal's relaxation moved far from the starting structure.", "The crystal lies 7 meV per atom above another structure of this formula, one built by analogy with a form of Ag₈GeS₆, in space group Pna2_1.", "The ground state's band edges weren't searched for again with spin–orbit coupling, so its gap with that may be too wide."]}, "run_times": {"this_property": ["HSE06 single point with band energies (30 atoms, 18 k-points, bands at 6 k-points): 96 s on 32 vCPUs (Intel Xeon).", "HSE06 single point with band energies (30 atoms, 4 k-points, bands at 4 k-points): 82 s on 16 vCPUs (Intel Xeon).", "HSE06 single point (30 atoms, 18 k-points): 68 s on 32 vCPUs (Intel Xeon).", "HSE06 single point (30 atoms, 4 k-points): 29 s on 16 vCPUs (Intel Xeon).", "HSE06+SOC single point (30 atoms, 18 k-points): 15 min on 32 vCPUs (Intel Xeon).", "HSE06+SOC single point with band energies (30 atoms, 18 k-points, bands at 7 k-points): 27 min on 32 vCPUs (Intel Xeon).", "Together these used 24 vCPU-hours."]}}